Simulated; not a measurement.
{"material": "amorphous Sn₄₆Zn₂₂In₁₆W₁₆ oxide", "family": "amorphous oxide semiconductors", "design": {"base": "Sn", "second": "W", "second_percent": 16, "third": "Zn", "third_percent": 22, "fourth": "In", "fourth_percent": 16}, "nominal_atomic_percent": {"In": 5.59, "O": 65.03, "Sn": 16.08, "W": 5.59, "Zn": 7.69}, "method": "One cell of this glass, which learned potentials quenched from the melt and DFT then relaxed. One cell's values scatter about the glass's. Springs kept the hot anions from pairing. So fast a quench leaves more disorder than a real glass has, and the composition may really crystallise or unmix. VASP then calculated the cells in r²SCAN+rVV10 at one k-point, without spin. A cell counts as relaxed if no force is over 0.15 eV/Å. A learned potential proposes how the ions follow a strain or a field, and directions in which it slides are pinned. That can leave one cell's modulus a fifth too high. The moduli are Voigt's averages, an upper bound. Neighbours are counted within 1.32 times the cation's usual distance to its three nearest anions, and their means are over the cations. The mean bond length averages each kind of bond's median. The formation energy is from the elements' crystals and molecules, whose runs had their own cutoff and k-meshes, with no correction. The electrons' responses are plain r²SCAN's. The spectrum is of independent electrons on a finer mesh, with the empty bands raised by HSE06's shift. Tauc's line is fitted where α is 30,000 to 200,000 per cm, and no gap is given where it ends well below the cells' lowest transitions. The index is at 633 nm, from ε∞ in a finite field, with that spectrum's dispersion.", "check_against_measurements": {"summary": "Against measurements on dense films and bulk glasses of oxides and oxynitrides, this method's mean error, and its root-mean-square error in a change, were: density 1% low and 5% (45 cases); Young's modulus 18% low and 21% (29 cases); index 1% high and 3% (34 cases); dielectric constant κ 3% low and 37% (76 cases); Tauc gap 13% low and 23% (31 cases, and 1 with no value). Over amorphous materials of all sorts, they were 1% high and 2% for 50 bond lengths, and 1% high and 13% for 53 coordination numbers. No formation energy or thermal conductivity was compared.", "properties": {"density": {"bar": "met", "least_change_taken_as_resolved": "12%"}, "Young's modulus": {"bar": "missed, with an error in a change of 21% (23% among films), against a bar of 11% and 64% for predicting no change", "least_change_taken_as_resolved": "26%"}, "refractive index": {"bar": "missed, with an error in a change of 4.1% among films, against a bar of 3.5% and 19% for predicting no change", "least_change_taken_as_resolved": "7%"}, "dielectric constant κ": {"bar": "missed, with an error in a change of 37% (45% among films), against a bar of 15% and 90% for predicting no change", "least_change_taken_as_resolved": "57%"}, "mean bond length": {"bar": "missed, with an error in a change of 2.7% among films, against a bar of 2% and 22% for predicting no change", "least_change_taken_as_resolved": "4%"}, "mean coordination number": {"bar": "missed, with an error in a change of 13% (15% among films), against a bar of 10% and 69% for predicting no change", "least_change_taken_as_resolved": "17%"}}}, "atoms_in_the_cell": {"In": 6, "O": 66, "Sn": 16, "W": 6, "Zn": 7}, "density_g_per_cm3": 6.415, "youngs_modulus_gpa": 95.396, "mean_coordination": 5.343, "mean_bond_length_angstrom": 2.02, "formation_energy_ev_per_atom": -1.833, "bulk_modulus_gpa": 85.502, "shear_modulus_gpa": 36.299, "failures": [], "structure_from_the_learned_potential": {"cubic_cell_side_angstrom": 11.064, "positions_angstrom": {"In": [[1.118, 4.488, 2.853], [9.713, 4.922, 10.977], [4.508, 3.883, 10.157], [3.758, 4.839, 6.288], [6.031, 1.305, 2.96], [3.323, 6.821, 3.662]], "O": [[3.165, 2.788, 5.928], [9.817, 1.199, 6.939], [10.087, 3.796, 3.428], [3.416, 10.53, 10.347], [6.275, 6.822, 9.082], [4.052, 2.119, 3.013], [7.964, 8.792, 7.294], [2.416, 3.112, 9.776], [2.719, 8.531, 4.917], [8.031, 5.717, 0.943], [8.969, 6.321, 9.652], [7.569, 1.433, 1.494], [10.426, 7.775, 0.305], [8.635, 3.192, 0.158], [8.179, 3.236, 5.458], [6.487, 3.348, 3.009], [5.528, 7.768, 0.298], [4.405, 6.83, 6.699], [5.209, 7.666, 3.243], [10.949, 6.22, 2.441], [10.319, 9.875, 8.498], [1.428, 10.817, 2.752], [10.599, 1.871, 1.392], [10.958, 4.121, 9.311], [3.868, 10.059, 1.929], [10.674, 9.377, 5.748], [1.287, 9.529, 0.31], [7.921, 5.441, 3.761], [1.181, 1.509, 7.871], [5.195, 1.855, 10.234], [5.825, 10.642, 0.466], [3.908, 0.065, 5.013], [3.578, 8.329, 8.683], [6.582, 10.384, 3.048], [10.287, 7.051, 7.349], [1.89, 4.739, 7.502], [1.327, 2.532, 3.482], [7.298, 0.337, 7.123], [0.692, 4.398, 0.634], [2.069, 7.82, 2.122], [7.658, 8.447, 1.598], [6.39, 1.231, 5.03], [5.362, 4.305, 0.856], [9.379, 10.703, 1.181], [4.427, 3.736, 8.057], [4.318, 0.745, 7.984], [9.21, 0.492, 3.962], [3.019, 5.141, 2.3], [2.104, 9.884, 7.288], [4.675, 5.221, 4.448], [10.089, 6.292, 4.957], [1.82, 7.244, 6.953], [10.409, 1.52, 9.986], [8.463, 8.828, 9.958], [1.824, 5.535, 4.756], [8.161, 8.571, 4.3], [0.994, 7.155, 9.535], [10.598, 8.97, 2.973], [6.083, 10.078, 8.929], [3.366, 5.663, 10.168], [10.384, 4.185, 6.306], [5.062, 9.166, 6.547], [1.066, 0.439, 5.177], [2.245, 1.337, 0.721], [7.411, 6.67, 5.974], [8.04, 0.688, 9.953]], "Sn": [[2.692, 1.501, 4.469], [10.158, 7.865, 9.212], [5.694, 9.018, 1.85], [5.358, 0.102, 6.36], [0.542, 5.777, 6.317], [0.3, 10.906, 6.989], [1.605, 5.19, 9.473], [8.194, 10.315, 8.617], [4.646, 4.076, 2.76], [9.189, 7.952, 5.876], [8.575, 9.847, 2.819], [7.484, 7.269, 10.866], [0.766, 2.499, 10.918], [8.313, 1.247, 5.618], [3.002, 2.288, 7.883], [6.26, 7.604, 7.273]], "W": [[2.348, 10.685, 1.234], [5.087, 0.088, 10.003], [9.14, 4.577, 4.69], [3.107, 8.441, 6.783], [0.292, 7.805, 1.82], [8.973, 1.27, 0.376]], "Zn": [[10.664, 2.83, 7.803], [1.066, 9.634, 4.419], [10.824, 1.415, 3.276], [6.779, 6.978, 4.093], [2.134, 8.77, 9.791], [4.514, 7.139, 9.876], [7.26, 3.965, 1.339]]}}, "structure_relaxed_by_dft": {"cubic_cell_side_angstrom": 11.045, "positions_angstrom": {"In": [[1.115, 4.487, 2.841], [9.705, 4.914, 10.976], [4.534, 3.884, 10.117], [3.785, 4.812, 6.273], [6.01, 1.296, 2.951], [3.316, 6.815, 3.648]], "O": [[3.161, 2.769, 5.915], [9.789, 1.201, 6.929], [10.049, 3.761, 3.441], [3.401, 10.512, 10.339], [6.272, 6.787, 9.076], [4.031, 2.11, 3.0], [7.953, 8.764, 7.284], [2.434, 3.102, 9.754], [2.707, 8.52, 4.907], [8.024, 5.712, 0.956], [8.965, 6.299, 9.639], [7.56, 1.431, 1.501], [10.378, 7.804, 0.302], [8.616, 3.183, 0.131], [8.139, 3.255, 5.497], [6.473, 3.336, 3.009], [5.51, 7.752, 0.31], [4.399, 6.808, 6.692], [5.196, 7.671, 3.253], [10.929, 6.201, 2.399], [10.306, 9.854, 8.494], [1.431, 10.819, 2.763], [10.574, 1.879, 1.379], [10.946, 4.087, 9.3], [3.867, 10.064, 1.943], [10.643, 9.365, 5.752], [1.266, 9.512, 0.316], [7.9, 5.438, 3.734], [1.181, 1.505, 7.874], [5.194, 1.855, 10.199], [5.819, 10.626, 0.472], [3.883, 0.046, 5.009], [3.592, 8.332, 8.663], [6.573, 10.364, 3.07], [10.279, 7.025, 7.346], [1.899, 4.722, 7.488], [1.315, 2.543, 3.478], [7.284, 0.312, 7.097], [0.709, 4.385, 0.622], [2.08, 7.808, 2.108], [7.644, 8.435, 1.6], [6.349, 1.269, 5.031], [5.366, 4.299, 0.843], [9.369, 10.673, 1.179], [4.456, 3.717, 8.026], [4.315, 0.732, 7.972], [9.176, 0.506, 3.963], [3.016, 5.135, 2.274], [2.099, 9.872, 7.295], [4.668, 5.212, 4.427], [10.077, 6.282, 4.936], [1.823, 7.232, 6.95], [10.398, 1.469, 9.963], [8.431, 8.806, 9.936], [1.813, 5.534, 4.729], [8.153, 8.559, 4.3], [0.996, 7.135, 9.542], [10.589, 8.945, 2.984], [6.076, 10.04, 8.916], [3.372, 5.649, 10.146], [10.376, 4.175, 6.287], [5.069, 9.137, 6.52], [1.051, 0.451, 5.184], [2.241, 1.349, 0.722], [7.419, 6.627, 5.97], [8.007, 0.689, 9.933]], "Sn": [[2.672, 1.488, 4.452], [10.141, 7.852, 9.204], [5.678, 9.014, 1.852], [5.344, 0.094, 6.338], [0.557, 5.767, 6.304], [0.298, 10.891, 6.989], [1.609, 5.178, 9.459], [8.184, 10.294, 8.604], [4.638, 4.068, 2.738], [9.182, 7.932, 5.872], [8.565, 9.832, 2.816], [7.47, 7.257, 10.859], [0.767, 2.489, 10.871], [8.278, 1.269, 5.613], [3.003, 2.282, 7.87], [6.258, 7.569, 7.264]], "W": [[2.342, 10.673, 1.232], [5.082, 0.085, 9.978], [9.108, 4.581, 4.693], [3.113, 8.433, 6.766], [0.298, 7.803, 1.798], [8.965, 1.269, 0.374]], "Zn": [[10.632, 2.824, 7.78], [1.05, 9.626, 4.412], [10.769, 1.46, 3.283], [6.785, 6.986, 4.072], [2.118, 8.793, 9.744], [4.501, 7.142, 9.865], [7.264, 3.949, 1.349]]}}, "run_times": ["melt and quench on the learned potential PET-MAD-S 1.6 (with VASP's single points, to correct its pressure), 6 runs (98 to 103 atoms): 2,028 to 5,580 s each on 16 vCPUs (AMD EPYC, Intel Xeon).", "r²SCAN+rVV10 relaxation in VASP, 6 runs (98 to 103 atoms): 1,021 to 11,107 s each on 16 vCPUs (AMD EPYC, Intel Xeon).", "r²SCAN response to a field in VASP, 4 runs (98 to 103 atoms): 2,226 to 4,685 s each on 16 vCPUs (AMD EPYC, Intel Xeon).", "r²SCAN+rVV10 force constants in VASP, 4 runs (98 to 103 atoms): 2,169 to 3,736 s each on 16 vCPUs (AMD EPYC).", "r²SCAN+rVV10 elastic constants in VASP, 6 runs (98 to 103 atoms): 2,611 to 5,868 s each on 16 vCPUs (AMD EPYC, Intel Xeon).", "HSE06 levels in VASP, 4 runs (98 to 103 atoms): 318 to 419 s each on 16 vCPUs (AMD EPYC, Intel Xeon).", "r²SCAN optical spectrum in VASP, 4 runs (98 to 103 atoms): 1,824 to 2,475 s each on 16 vCPUs (AMD EPYC, Intel Xeon)."]}